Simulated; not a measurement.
{"formula": "Tl3Y2ScS6", "space_group": "C2/m", "property": "refractive index and optical absorption", "method": {"name": "r²SCAN+rVV10 by independent particles, moved to HSE06's gap, without excitons, local fields, phonons or spin–orbit coupling", "program": "dft", "known_error": "In our tests on 54 crystals with direct gaps over 1.2 eV, it missed the refractive index measured below the gap by 3% on average, while Abbe numbers were about a quarter too high, and absorption near the edge was often only half the measured."}, "notes": ["If p, d or f levels of Tl form a band edge, spin–orbit coupling mixes them, which can brighten a weak or forbidden transition, though not one that parity forbids, and can shrink the spread between polarisations.", "The onsets share the error of HSE06's gap. In our tests on 150 semiconductors to which it gave 1 to 4 eV, HSE06 missed the measured gap by 0.3 eV on average, and was up to about 1 eV too narrow in ionic ones.", "Coordinates of k are in the reciprocal axes of the conventional cell.", "The remaining notes are on the crystal's structure and ground state.", "The gap in r²SCAN+rVV10 is typically 20 to 30% too narrow, by our tests.", "With spin–orbit coupling a gap in r²SCAN+rVV10 is usually too narrow, so it needn't be nearer the real one than the gap without."], "caution": "Some of these results are doubtful; see the notes after them.", "values": {"refractive_index_at_long_wavelengths": 2.64, "electronic_permittivity": 6.97, "refractive_index_at_589_nm": 2.85, "refractive_index_at_589_nm_by_polarisation": {"along a": 2.8, "along b": 2.8, "perpendicular to the ab plane": 2.94}, "birefringence_at_long_wavelengths": 0.108, "birefringence_at_589_nm": 0.146, "abbe_number": null, "onset_of_direct_absorption_at_1_per_μm_eV": 2.95, "onset_above_band_gap_eV": 1.17, "onset_of_direct_absorption_at_10_per_μm_eV": 3.39, "direct_absorption_at_589_nm_per_μm": 0, "efficiency_of_an_ideal_solar_cell_0.5_μm_thick_by_direct_absorption_percent": 3.8}, "structure": {"cell": {"a": 6.795, "b": 11.76, "c": 7.781, "beta": 106.9}, "sites": [["Tl", "2a", 0, 0, 0], ["Tl", "4g", 0, 0.3309, 0], ["Y", "4h", 0, 0.1666, 0.5], ["Sc", "2d", 0, 0.5, 0.5], ["S", "4i", 0.246, 0, 0.6991], ["S", "8j", 0.2253, 0.3401, 0.6956]], "relaxed_in": "r²SCAN+rVV10", "starting_structure": "a calculated one from the Alexandria database"}, "ground_state": {"method": "r²SCAN+rVV10", "program": "dft", "energy_above_hull_meV_per_atom": 8, "magnetic_order": "none"}, "notes_on_the_results": {"notes": ["Every transition is moved up by 0.44 eV, which makes the least direct gap 2.41 eV, as in HSE06. The band gap in HSE06 is 1.79 eV, and without phonons nothing is absorbed between the two.", "The transition across r²SCAN+rVV10's least direct gap, at the zone-boundary point k = (0, 0, 0.5), is weak: its Kane energy 2|p|²/m is 0.09 eV, as a mean over polarisations. The first transition at that point whose mean Kane energy is 1 eV or more lies 1.41 eV higher.", "Direct absorption that is under 1 per μm, but can still matter in a thick piece, begins at the least direct gap of 2.41 eV.", "Some polarisation reaches 1 per μm at 2.83 eV, and at 3.09 eV all of them do, a spread of 0.26 eV. The first polarisation lies perpendicular to the ab plane and the last along b, 90° apart.", "Up to 9 eV, the mean ε₂, smoothed by 0.1 eV, has a peak of 14 at 5.0 eV.", "The mean index rises by 0.1910 from 656 to 486 nm, for an Abbe number of 9.7, which doesn't count, since the crystal absorbs at or near those wavelengths.", "Sunlight (AM1.5G) offers 20.0 mA/cm² above the band gap of 1.79 eV, of which a film 500 nm thick on a mirror, with no reflection at its front, absorbs 2.9 by direct transitions. With only the radiative loss of a perfect absorber with that gap, a film's efficiency would be 3.8%. With so indirect a gap a real film also absorbs with a phonon's help, as silicon does, and could be far more efficient.", "Spin–orbit coupling, which is left out, narrows the least direct gap by 0.24 eV, and may move the onsets by as much."]}, "run_times": {"this_property": ["HSE06 single point with band energies (12 atoms, 48 k-points, bands at 3 k-points): 23 s on 16 vCPUs (Intel Xeon).", "r²SCAN+rVV10 single point with independent-particle optics (12 atoms, 63 k-points, 124 bands, k·p interpolation between the k-points): 1.7 min on 4 vCPUs (Intel Xeon).", "r²SCAN+rVV10 single point with independent-particle optics (12 atoms, 63 k-points, 1 k-point for the optics, 37 empty bands): 42 s on 4 vCPUs (Intel Xeon).", "Together these used 16 vCPU-minutes."]}}